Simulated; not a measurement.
{"formula": "Tl3HfF7", "space_group": "R3m", "property": "relaxed structure and formation energy", "method": {"name": "r²SCAN", "program": "our DFT code", "known_error": "On oxides and halides in our tests, it missed measured formation enthalpies by 0.07 eV per atom and volumes by 1% on average. Its competing phases and elements may have used any of our builds. Put on one zero, their energies agreed within 0.13 meV per atom in nine of ten, but about one magnetic run in fifty ended in another state."}, "notes": ["A learned potential took the relaxation's first steps, and DFT finished it. No distortion of lower symmetry was looked for, except any that an order of spins or orbitals brings, so the crystal may be unstable against one.", "The values with spin–orbit coupling rest on a further run, with no atom moved. All the others leave it out. In our tests on six compounds, our DFT code and VASP differed by 0.01 eV per atom on average in the coupling's effect on the formation energy.", "The hull is built from a list of measured and predicted phases of these elements, in the same method. Most of those were relaxed by a learned potential and then loosely by DFT, which in a few left the potential's cell as it was.", "In our tests the cohesive energies of 22 transition metals missed by 0.4 eV per atom on average, and a compound carries its elements' errors in proportion.", "Without spin–orbit coupling, which lowers free atoms of Tl, Pb, Bi and Po, the cohesive energy is too high.", "A label such as F1 counts that element's sites, in the structure's order.", "The formation energy is relative to hcp Tl, hcp Hf and F₂ molecules.", "Our list of phases has no other structure of this formula, so none was compared.", "The gap of a halide in r²SCAN is typically 25 to 35% too narrow, by our tests.", "With spin–orbit coupling a gap in r²SCAN is usually too narrow, so it needn't be nearer the real one than the gap without."], "values": {"formation_energy_eV_per_atom": -2.938, "energy_above_hull_meV_per_atom": 2, "cohesive_energy_eV_per_atom": 4.64, "band_gap_eV": 3.68, "gap_is_direct": false, "least_direct_gap_eV": 3.87, "density_g_per_cm3": 7.42, "volume_Å3_per_atom": 18.8, "magnetic_order": "none", "formation_energy_with_spin_orbit_eV_per_atom": -2.883, "band_gap_with_spin_orbit_eV": 3.55, "least_direct_gap_with_spin_orbit_eV": 3.74, "dimensions_of_bonding": 3, "is_polar": true, "nearest_neighbours_Å": {"Hf–F": 2.04, "Tl–F": 2.7}, "neighbours": {"Tl": "7 F at 2.70 to 2.88 Å", "Hf": "7 F (3 at 2.04, 3 at 2.07 and 1 at 2.13 Å)", "F1": "1 Hf at 2.13 Å and 3 Tl at 2.71 Å", "F2": "1 Hf at 2.04 Å and 3 Tl (1 at 2.86 and 2 at 2.88 Å)", "F3": "1 Hf at 2.07 Å and 3 Tl (1 at 2.70 and 2 at 2.77 Å)"}, "shortest_distances_of_other_pairs_Å": {"Tl–Tl": 3.79}, "lowest_mixture_of_other_formulas": [{"formula": "Tl2HfF6", "space_group": "C2/c", "share_of_atoms": 0.818, "formation_energy_eV_per_atom": -3.176, "structure_is_by_analogy": true}, {"formula": "TlF", "space_group": "Pbcm", "share_of_atoms": 0.182, "formation_energy_eV_per_atom": -1.882, "structure_is_from": "the Materials Project"}], "energy_above_that_mixture_meV_per_atom": 2}, "structure": {"cell": {"a": 8.084, "c": 10.962}, "sites": [["Tl", "9b", 0.1565, 0.8435, 0], ["Hf", "3a", 0, 0, 0.6276], ["F", "3a", 0, 0, 0.4335], ["F", "9b", 0.113, 0.887, 0.7451], ["F", "9b", 0.1909, 0.8091, 0.2421]], "relaxed_in": "r²SCAN", "before_relaxation": {"source": "a calculated one from the Alexandria database", "space_group": "R3m", "cell": {"a": 8.226, "c": 11.148}, "sites": [["Tl", "9b", 0.1585, 0.8415, 0], ["Hf", "3a", 0, 0, 0.6272], ["F", "3a", 0, 0, 0.4343], ["F", "9b", 0.112, 0.888, 0.7423], ["F", "9b", 0.1926, 0.8074, 0.241]]}}, "notes_on_the_results": {"notes": ["Through its 7 F, Tl shares edges with 6 Tl and 3 Hf, and corners with 2 Tl and 1 Hf. Through its 7 F, Hf shares edges with 9 Tl, and corners with 3 Tl.", "The relaxed crystal is itself among the listed phases, one from Alexandria.", "No moments survive from a start with parallel spins.", "The band gap is indirect, from the zone-boundary point k = (0.5, 0, 0.5) to the zone-boundary point k = (0, 0, 1.5). The least direct gap lies at the zone-boundary point k = (0, 0, 1.5). Here k is in the reciprocal axes of the conventional cell."]}, "run_times": {"relaxation_and_ground_state": ["The learned potential PET-MAD, first guess at the structure, which DFT may not use (11 atoms): 13 s on 4 vCPUs (AMD EPYC).", "Our DFT code, r²SCAN single point, 2 runs (11 atoms): 10 s (32 k-points) and 19 s (54 k-points, spin-polarised) on 4 vCPUs (AMD EPYC).", "Our DFT code, r²SCAN relaxation (11 atoms, 54 k-points, 6 steps): 26 s on 4 vCPUs (AMD EPYC).", "Our DFT code, r²SCAN relaxation (11 atoms, 200 k-points, 2 steps): 8 s on 16 vCPUs (AMD EPYC).", "Our DFT code, r²SCAN single point with band energies, 2 runs (11 atoms, 54 k-points): 13 s (bands at 9 k-points) and 21 s (bands at 36 k-points) on 4 vCPUs (AMD EPYC).", "Our DFT code, r²SCAN+SOC single point with band energies (11 atoms, 32 k-points, bands at 10 k-points): 28 s on 4 vCPUs (AMD EPYC).", "Our DFT code, r²SCAN+SOC single point with band energies (11 atoms, 32 k-points, with a search for the band edges over many further k-points): 8 s on 16 vCPUs (AMD EPYC).", "Together these used 13 vCPU-minutes."]}}